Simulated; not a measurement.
{"formula": "Na3Li3V2F12", "space_group": "R-3c", "property": "band gap", "method": {"name": "HSE06, without phonons or spin–orbit coupling", "program": "dft", "known_error": "In our tests on 44 magnetic insulators of 3d metals, HSE06 missed the measured gap, mostly an edge of absorption, by 0.7 eV on average, and was usually too wide."}, "notes": ["Excitations within a partly filled d shell can absorb light far below this gap.", "The remaining notes are on the crystal's structure and ground state.", "r²SCAN+U can choose the wrong magnetic order, or give one to a crystal that really has none.", "With a U, an order of the d orbitals can distort a crystal far more than it really does."], "caution": "The crystal's structure or ground state is in some doubt; see the notes after the results.", "structure": {"cell": {"a": 17.412, "c": 10.673}, "sites": [["Na", "18e", 0.1249, 0, 0.25], ["Na", "18e", 0.6238, 0, 0.25], ["Li", "36f", 0.0418, 0.2083, 0.5835], ["V", "6b", 0, 0, 0], ["V", "18d", 0.5, 0, 0], ["F", "36f", 0.0049, 0.0908, 0.6113], ["F", "36f", 0.0421, 0.2811, 0.8773], ["F", "36f", 0.0624, 0.2411, 0.4178], ["F", "36f", 0.0712, 0.5251, 0.8485]], "relaxed_in": "r²SCAN+U (U = 1 eV on V)", "starting_structure": "a calculated one from the Materials Project"}, "values": {"band_gap_eV": 3.65, "gap_type": "direct", "valence_top_at": "Γ", "conduction_bottom_at": "Γ", "least_direct_gap_eV": 3.65, "sizes_of_the_largest_moments_within_atomic_spheres_μB": {"V": 1.55}}, "ground_state": {"method": "r²SCAN+U", "program": "dft", "energy_above_hull_meV_per_atom": 0, "band_gap_eV": 1.84, "magnetic_order": "ferromagnetic", "kind_of_order_is_decided_in_this_method": false}, "notes_on_the_results": {"notes": ["Both edges belong to the majority spin.", "The remaining notes are on the crystal's structure and ground state.", "The crystal's structure is within 0.1 Å of space group Ia-3d.", "The crystal's relaxation began in space group Ia-3d with 80 atoms in the primitive cell, and didn't keep that symmetry.", "The magnetic order is undecided, since the lowest states are too close to rank with confidence."]}, "run_times": {"this_property": ["HSE06 single point (80 atoms, 8 k-points, spin-polarised): 4.7 min on 32 vCPUs (Intel Xeon)."]}}